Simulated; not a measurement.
{"formula": "Ti5Sb3", "space_group": "Pnma", "property": "electric field gradients and quadrupole couplings", "method": {"name": "r²SCAN", "program": "dft", "known_error": "In our tests on 74 crystals, none a known magnet or with a U, 83 quadrupole couplings lay typically 10% from the measured ones, but small ones can be far off, and in four salts with nearly degenerate d orbitals Fe's Mössbauer splittings were mostly 1.6 to 3 times too large."}, "notes": ["The gradients are for atoms at rest. Vzz is the tensor's principal value of largest size. A coupling is the size of eQVzz/h, for the isotope's tabulated quadrupole moment Q (Stone, IAEA, INDC(NDS)-0833, 2021). A site's number counts its element's sites in the structure's order.", "Spin–orbit coupling is left out, which can move the gradients at and beside Sb. In our tests it moved some heavy elements' by next to nothing, and Bi's in Bi₂Se₃ by over half."], "caution": "Some of these results are doubtful; see the notes after them.", "values": {"sites": {"Ti1": {"Vzz_1e21_V_per_m2": -3.68, "asymmetry": 0.58, "isotope": "49Ti", "quadrupole_coupling_size_MHz": 22.0, "highest_NQR_line_MHz": 4.54}, "Ti2": {"Vzz_1e21_V_per_m2": -3.79, "asymmetry": 0.53, "isotope": "49Ti", "quadrupole_coupling_size_MHz": 22.6, "highest_NQR_line_MHz": 4.71}, "Ti3": {"Vzz_1e21_V_per_m2": -5.8, "asymmetry": 0.22, "isotope": "49Ti", "quadrupole_coupling_size_MHz": 34.7, "highest_NQR_line_MHz": 7.39}, "Ti4": {"Vzz_1e21_V_per_m2": -3.11, "asymmetry": 0.77, "isotope": "49Ti", "quadrupole_coupling_size_MHz": 18.6, "highest_NQR_line_MHz": 3.73}, "Sb1": {"Vzz_1e21_V_per_m2": 4.99, "asymmetry": 0.76, "Vzz_axis": "towards a neighbouring Ti", "isotope": "121Sb", "quadrupole_coupling_size_MHz": 65.5, "highest_NQR_line_MHz": 18.0}, "Sb2": {"Vzz_1e21_V_per_m2": -5.36, "asymmetry": 0.45, "isotope": "121Sb", "quadrupole_coupling_size_MHz": 70.4, "highest_NQR_line_MHz": 20.4}}}, "structure": {"cell": {"a": 10.233, "b": 8.322, "c": 7.193}, "sites": [["Ti", "4c", 0.0046, 0.25, 0.0224], ["Ti", "4c", 0.2368, 0.25, 0.32], ["Ti", "4c", 0.2801, 0.25, 0.8291], ["Ti", "8d", 0.0589, 0.0632, 0.7059], ["Sb", "4c", 0.4748, 0.25, 0.0893], ["Sb", "8d", 0.177, 0.5089, 0.0671]], "relaxed_in": "r²SCAN", "starting_structure": "a measured one from the Crystallography Open Database"}, "ground_state": {"method": "r²SCAN", "program": "dft", "energy_above_hull_meV_per_atom": 0, "magnetic_order": "antiferromagnetic", "kind_of_order_is_decided_in_this_method": false}, "notes_on_the_results": {"notes": ["By Löwdin's projections, Sb1's p orbital along the axis of Vzz holds 1.29 electrons, and the two across it 1.33 each on average; Sb2's p orbital along the axis of Vzz holds 1.31 electrons, and the two across it 1.29 each on average. These counts move charge from anions to cations, so they compare only between sites with like neighbours, and to about 0.03 electron. In our tests an imbalance of under 0.2 electron followed the gradient poorly.", "At Ti1, Ti2, Ti3 and Ti4, a coarser mesh of k-points may change the gradient by up to a quarter, or by 0.04 × 10²¹ V/m² where it is small.", "The gradients are those of the magnetic state, whose order, uneven filling of the orbitals or slight distortion can give a site a gradient or an asymmetry that the structure's symmetry forbids. Where it makes a site's atoms differ, the largest is given. Vzz runs from −5.36 to −4.04 at Sb2 and from −3.11 to −3.01 at Ti4. An NQR line leaves out the hyperfine field of that order, which would split it.", "The remaining notes are on the crystal's structure and ground state.", "Learned potentials relaxed some other structures of this formula and put them higher, and DFT didn't calculate them, so one may still be lower.", "The magnetic order is undecided, since the lowest states are too close to rank with confidence. DFT often gives a metal weak moments that the real one lacks, so this one's may not be real.", "In its magnetic order, a distortion strains the crystal by up to 0.3% and shifts atoms by up to 0.04 Å, which is averaged out in the structure that is given."]}, "run_times": {"this_property": ["r²SCAN single point with electric field gradients (64 atoms, 90 k-points, spin-polarised): 20 min on 32 vCPUs (AMD EPYC).", "r²SCAN single point with electric field gradients (64 atoms, 54 k-points, spin-polarised): 20 min on 16 vCPUs (AMD EPYC).", "r²SCAN single point (64 atoms, 105 k-points, spin-polarised): 18 min on 32 vCPUs (AMD EPYC).", "Together these used 25 vCPU-hours."]}}